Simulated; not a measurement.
{"formula": "Y6SnSe3S2", "space_group": "C2/m", "property": "relaxed structure and formation energy", "method": {"name": "r²SCAN", "program": "dft", "known_error": "On compounds other than oxides and halides in our tests, it missed measured formation enthalpies by 0.06 eV per atom and volumes by 1.6% on average. Its competing phases and elements may have used any of our builds. Put on one zero, their energies agreed within 0.13 meV per atom in nine of ten, but about one magnetic run in fifty ended in another state."}, "notes": ["A learned potential took the relaxation's first steps, and DFT finished it. No distortion of lower symmetry was looked for, except any that an order of spins or orbitals brings, so the crystal may be unstable against one.", "The values with spin–orbit coupling rest on a further run, with no atom moved. All the others leave it out.", "The hull is built from a list of measured and predicted phases of these elements, in the same method. Most of those were relaxed by a learned potential and then loosely by DFT, which in a few left the potential's cell as it was.", "In our tests the cohesive energies of 22 transition metals missed by 0.4 eV per atom on average, and a compound carries its elements' errors in proportion.", "The states at the Fermi level are averaged over about 0.1 eV.", "A label such as Y1 counts that element's sites, in the structure's order.", "Our list of phases has no other structure of this formula, so none was compared."], "structure": {"cell": {"a": 17.868, "b": 4.07, "c": 8.208, "beta": 103.81}, "sites": [["Y", "4i", 0.1698, 0, 0.1039], ["Y", "4i", 0.1735, 0, 0.5725], ["Y", "4i", 0.4941, 0, 0.741], ["Sn", "2a", 0, 0, 0], ["Se", "2c", 0, 0, 0.5], ["Se", "4i", 0.3348, 0, 0.1683], ["S", "4i", 0.3321, 0, 0.6625]], "relaxed_in": "r²SCAN", "before_relaxation": {"source": "a calculated one from the Alexandria database", "space_group": "C2/m", "cell": {"a": 17.917, "b": 4.068, "c": 8.247, "beta": 103.8}, "sites": [["Y", "4i", 0.1705, 0, 0.105], ["Y", "4i", 0.1732, 0, 0.5726], ["Y", "4i", 0.4931, 0, 0.7387], ["Sn", "2a", 0, 0, 0], ["Se", "2c", 0, 0, 0.5], ["Se", "4i", 0.3355, 0, 0.168], ["S", "4i", 0.3318, 0, 0.6625]]}}, "values": {"formation_energy_eV_per_atom": -1.899, "energy_above_hull_meV_per_atom": 44, "cohesive_energy_eV_per_atom": 5.36, "band_gap_eV": 0.0, "states_at_fermi_level_per_eV_per_atom": 0.33, "unenhanced_sommerfeld_coefficient_mJ_per_K2_per_mol_of_atoms": 0.78, "density_g_per_cm3": 5.46, "volume_Å3_per_atom": 24.15, "magnetic_order": "none", "formation_energy_with_spin_orbit_eV_per_atom": -1.9, "band_gap_with_spin_orbit_eV": 0.0, "states_at_fermi_level_with_spin_orbit_per_eV_per_atom": 0.33, "dimensions_of_bonding": 3, "is_polar": false, "nearest_neighbours_Å": {"Y–S": 2.75, "Y–Se": 2.86, "Y–Sn": 2.93}, "neighbours": {"Y1": "2 S at 2.80 Å, 3 Se (1 at 2.87 and 2 at 3.01 Å) and 1 Sn at 2.95 Å", "Y2": "3 S (1 at 2.75 and 2 at 2.79 Å) and 3 Se (2 at 2.97 and 1 at 3.01 Å) [YS₃Se₃ octahedron, angles 85 to 94°]", "Y3": "1 S at 2.81 Å, 3 Se (2 at 2.86 and 1 at 2.97 Å) and 2 Sn at 2.93 Å [YSSe₃, with angles of 88, 91, 93 and 179°]", "Sn": "6 Y (4 at 2.93 and 2 at 2.95 Å) [octahedron, angles 86 to 94°]", "Se1": "6 Y (4 at 2.86 and 2 at 3.01 Å)", "Se2": "6 Y (1 at 2.87, 3 at 2.97 and 2 at 3.01 Å)", "S": "6 Y at 2.75 to 2.81 Å"}, "shortest_distances_of_other_pairs_Å": {"Y–Y": 3.82}, "lowest_mixture_of_other_formulas": [{"formula": "Y5Se6", "space_group": "C2/m", "share_of_atoms": 0.306, "formation_energy_eV_per_atom": -2.145, "structure_is_from": "Alexandria"}, {"formula": "Y5Sn3S", "space_group": "P6_3/mcm", "share_of_atoms": 0.25, "formation_energy_eV_per_atom": -1.273, "structure_is_by_analogy": true}, {"formula": "Y4SeS3", "space_group": "P6_3/mmc", "share_of_atoms": 0.222, "formation_energy_eV_per_atom": -2.21, "structure_is_from": "Alexandria"}, {"formula": "Y2SeS", "space_group": "R-3m", "share_of_atoms": 0.222, "formation_energy_eV_per_atom": -2.153, "structure_is_from": "Alexandria"}], "energy_above_that_mixture_meV_per_atom": 44}, "notes_on_the_results": {"notes": ["Through its 3 Se and 2 S, Y1 shares edges with 8 Y, and corners with 9 Y (Y–S/Se–Y 91 to 177°). Through its 3 Se and 3 S, Y2 shares edges with 12 Y, and corners with 6 Y (Y–S/Se–Y 176 to 180°). Through its 3 Se and 1 S, Y3 shares edges with 5 Y, and corners with 10 Y (Y–S/Se–Y 91 to 180°). That count leaves out Sn.", "The formation energy is relative to hcp Y (ferromagnetic in r²SCAN, unlike the real metal; the moments lower that metal by about 40 meV per Y atom), grey Sn, trigonal Se and orthorhombic S₈.", "No lower state came from starting with parallel spins."]}, "run_times": {"relaxation_and_ground_state": ["The learned potential PET-MAD, first guess at the structure, which DFT may not use (12 atoms): 13 s on 4 vCPUs (Intel Xeon).", "r²SCAN single point, 2 runs (12 atoms): 13 s (135 k-points, light settings) and 21 s (36 k-points, spin-polarised) on 4 vCPUs (AMD EPYC).", "r²SCAN single point, 3 runs (12 atoms): from 10 s (135 k-points, spin-polarised, light settings) to 13 s (288 k-points) on 16 vCPUs (AMD EPYC), summing to 34 s.", "r²SCAN relaxation (12 atoms, 135 k-points, 6 steps): 16 s on 16 vCPUs (AMD EPYC).", "r²SCAN single point with band energies (12 atoms, 160 k-points, bands at 225 k-points): 16 s on 16 vCPUs (AMD EPYC).", "r²SCAN single point with density of states (12 atoms, 80 k-points, 640-point k-mesh for the density of states): 14 s on 16 vCPUs (AMD EPYC).", "r²SCAN+SOC single point with density of states (12 atoms, 80 k-points, 640-point k-mesh for the density of states): 45 s on 16 vCPUs (AMD EPYC).", "Together these used 36 vCPU-minutes."]}}